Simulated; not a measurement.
{"formula": "NbFeAs", "space_group": "F-43m", "property": "spin–orbit splittings at the band edges", "method": {"name": "r²SCAN with spin–orbit coupling", "program": "dft", "known_error": "In our tests on 11 semiconductors with no atom heavier than tellurium, r²SCAN's split-off energies were typically 5% under the measured ones (in Carrier and Wei, arXiv:cond-mat/0403409), while its gaps are usually too narrow, and its spin splittings have had only one test against measurement (Sakano et al., arXiv:1205.3005)."}, "notes": ["The bands, and so the gap, were made self-consistent with spin–orbit coupling, with no atom moved.", "The remaining notes are on the crystal's structure and ground state.", "r²SCAN puts the magnetic metals Cr, Fe and Co too low in energy beside many of their compounds, so one that has been made can seem unstable, most of all where that element is among its competing phases."], "structure": {"cell": {"a": 5.663}, "sites": [["Nb", "4a", 0, 0, 0], ["Fe", "4c", 0.25, 0.25, 0.25], ["As", "4b", 0.5, 0.5, 0.5]], "relaxed_in": "r²SCAN", "starting_structure": "a calculated one from the Alexandria database"}, "values": {"r²SCAN_gap_without_the_coupling_eV": 0.81, "r²SCAN_gap_with_the_coupling_eV": 0.81, "valence_top_at": "L", "conduction_bottom_at": "X", "valence_spin_splitting_meV": 0, "conduction_spin_splitting_meV": 0, "conduction_spin_splitting_coefficient_α_eV_Å": "under 0.05"}, "ground_state": {"method": "r²SCAN", "program": "dft", "energy_above_hull_meV_per_atom": 79, "magnetic_order": "none"}, "notes_on_the_results": {"notes": ["Without the coupling, neither edge is a threefold level that lies clear of the other bands, so no split-off energy is given.", "Spins at the valence edge: the band's two branches lie within 1 meV of each other. At L the level is fourfold, or nearly, so no one linear coefficient describes it. In the directions that were tried, a step of 0.004 Å⁻¹ parts the two levels nearest the gap as an α of up to 0.05 eV Å would, which doesn't count.", "Spins at the conduction edge: the band's two branches lie within 1 meV of each other. Near X they have no splitting that is linear in k, or one with a coefficient under 0.05 eV Å. The fit gives about 0.005, which is too small to be resolved here.", "The remaining notes are on the crystal's structure and ground state.", "At its size, the gap in r²SCAN is typically 20 to 40% too narrow, by our tests, and can be under half the real one."]}, "run_times": {"this_property": ["r²SCAN+SOC single point with band energies (3 atoms, 7×7×7 k-mesh, with a search for the band edges over many further k-points): 9 s on 4 vCPUs (AMD EPYC)."]}}